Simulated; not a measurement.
{"formula": "HfTa3V8", "space_group": "P3m1", "property": "relaxed structure and formation energy", "method": {"name": "r²SCAN", "program": "dft", "known_error": "On alloys and other crystals with few anions or none in our tests, it missed measured formation enthalpies by 0.05 eV per atom and volumes by 1.5% on average. Its competing phases and elements may have used any of our builds. Put on one zero, their energies agreed within 0.13 meV per atom in nine of ten, but about one magnetic run in fifty ended in another state."}, "notes": ["A learned potential took the relaxation's first steps, and DFT finished it. No distortion of lower symmetry was looked for, except any that an order of spins or orbitals brings, so the crystal may be unstable against one.", "The values with spin–orbit coupling rest on a further run, with no atom moved. All the others leave it out.", "The hull is built from a list of measured and predicted phases of these elements, in the same method. Most of those were relaxed by a learned potential and then loosely by DFT, which in a few left the potential's cell as it was.", "In our tests the cohesive energies of 22 transition metals missed by 0.4 eV per atom on average, and a compound carries its elements' errors in proportion.", "The states at the Fermi level are averaged over about 0.1 eV.", "A label such as Ta1 counts that element's sites, in the structure's order.", "The formation energy is relative to hcp Hf, bcc Ta and bcc V.", "Our list of phases has no other structure of this formula, so none was compared."], "structure": {"cell": {"a": 5.087, "c": 8.129}, "sites": [["Hf", "1a", 0, 0, 0], ["Ta", "1a", 0, 0, 0.3787], ["Ta", "1b", "1/3", "2/3", 0.4998], ["Ta", "1b", "1/3", "2/3", 0.8712], ["V", "1c", "2/3", "1/3", 0.4378], ["V", "1c", "2/3", "1/3", 0.9368], ["V", "3d", 0.4964, 0.5036, 0.1907], ["V", "3d", 0.8363, 0.1637, 0.6833]], "relaxed_in": "r²SCAN", "before_relaxation": {"source": "a calculated one from the Open Quantum Materials Database", "space_group": "P3m1", "cell": {"a": 5.08, "c": 8.167}, "sites": [["Hf", "1a", 0, 0, 0], ["Ta", "1a", 0, 0, 0.3779], ["Ta", "1b", "1/3", "2/3", 0.5001], ["Ta", "1b", "1/3", "2/3", 0.8708], ["V", "1c", "2/3", "1/3", 0.4377], ["V", "1c", "2/3", "1/3", 0.9367], ["V", "3d", 0.4963, 0.5037, 0.1904], ["V", "3d", 0.8364, 0.1636, 0.6836]]}}, "values": {"formation_energy_eV_per_atom": -0.086, "energy_above_hull_meV_per_atom": 16, "cohesive_energy_eV_per_atom": 5.72, "band_gap_eV": 0.0, "states_at_fermi_level_per_eV_per_atom": 1.19, "unenhanced_sommerfeld_coefficient_mJ_per_K2_per_mol_of_atoms": 2.8, "density_g_per_cm3": 10.29, "volume_Å3_per_atom": 15.18, "magnetic_order": "none", "formation_energy_with_spin_orbit_eV_per_atom": -0.092, "band_gap_with_spin_orbit_eV": 0.0, "states_at_fermi_level_with_spin_orbit_per_eV_per_atom": 1.15, "dimensions_of_bonding": 3, "is_polar": true, "nearest_neighbours_Å": {"V–V": 2.49, "Ta–V": 2.87, "Hf–V": 2.95}, "neighbours": {"Hf": "12 V (3 at 2.95 and 9 at 2.98 Å) and 4 Ta (1 at 3.08 and 3 at 3.12 Å)", "Ta1": "12 V (3 at 2.87, 6 at 2.97 and 3 at 2.98 Å), 1 Hf at 3.08 Å and 3 Ta at 3.10 Å", "Ta2": "12 V (3 at 2.89, 6 at 2.95 and 3 at 2.98 Å) and 4 Ta (1 at 3.02 and 3 at 3.10 Å)", "Ta3": "12 V (9 at 2.97 and 3 at 2.99 Å), 1 Ta at 3.02 Å and 3 Hf at 3.12 Å", "V1": "6 V (3 at 2.49 and 3 at 2.51 Å) and 6 Ta at 2.98 Å [icosahedron]", "V2": "6 V at 2.55 Å, 3 Hf at 2.98 Å and 3 Ta at 2.99 Å [icosahedron]", "V3": "6 V at 2.49 to 2.60 Å, 4 Ta (1 at 2.89 and 3 at 2.97 Å) and 2 Hf at 2.98 Å [icosahedron]", "V4": "6 V at 2.49 to 2.59 Å, 5 Ta (1 at 2.87, 2 at 2.95 and 2 at 2.97 Å) and 1 Hf at 2.95 Å [icosahedron]"}, "lowest_mixture_of_other_formulas": [{"formula": "TaV2", "space_group": "P6_3/mmc", "share_of_atoms": 0.75, "formation_energy_eV_per_atom": -0.136, "structure_is_by_analogy": true}, {"formula": "V", "share_of_atoms": 0.167}, {"formula": "Hf", "share_of_atoms": 0.083}], "energy_above_that_mixture_meV_per_atom": 16}, "notes_on_the_results": {"notes": ["The TaV₂ in the mixture lies 15 meV per atom below a measured form, which is in space group Fd-3m (COD 1527465).", "The relaxed crystal is itself among the listed phases, one from OQMD.", "No lower state came from starting with parallel or opposed spins."]}, "run_times": {"relaxation_and_ground_state": ["The learned potential PET-OMat, first guess at the structure, which DFT may not use (12 atoms): 9 s on 4 vCPUs (AMD EPYC).", "r²SCAN single point, 12 runs (12 atoms): from 16 s (240 k-points, light settings) to 46 s (240 k-points, spin-polarised, light settings) on 4 vCPUs (AMD EPYC), summing to 6.8 min.", "r²SCAN single point, 7 runs (spin-polarised, light settings): from 23 s (12 atoms, 240 k-points) to 52 s (24 atoms, 120 k-points) on 16 vCPUs (AMD EPYC), summing to 3.7 min.", "r²SCAN relaxation (12 atoms, 288 k-points, 5 steps): 20 s on 16 vCPUs (AMD EPYC).", "r²SCAN single point with band energies (12 atoms, 288 k-points, bands at 173 k-points): 19 s on 16 vCPUs (AMD EPYC).", "r²SCAN single point with density of states (12 atoms, 144 k-points, 1,152-point k-mesh for the density of states): 15 s on 16 vCPUs (Intel Xeon).", "r²SCAN+SOC single point with density of states (12 atoms, 144 k-points, 1,152-point k-mesh for the density of states): 38 s on 16 vCPUs (AMD EPYC).", "Together these used 1.9 vCPU-hours."]}}